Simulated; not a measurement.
{"layers_of": "SiH", "formula": "SiH", "series": "Only the coverage changes.", "face": "HfSi(210)", "about": "Part of a network of reactions for the thermal atomic layer deposition of HfSi on itself. The slab was cut from the crystal at rev-vdW-DF2's lattice (a = 6.878, b = 3.778, c = 5.234 Å), and is 6.0 Å thick, with its lowest 42% of atoms held and Si outermost. In rev-vdW-DF2 it had the lowest surface energy of 39 endings of 9 low-index faces that aren't polar, each in its smallest cell, at chemical potentials midway between those of the film's equilibria with its two neighbouring solids. In rev-vdW-DF2's tests of this slab with Cl, CO and an adatom, a finer k-mesh than the energies' moved an energy of adsorption by up to 0.004 eV (0.2%), a wider cell (where the site was the same) by 0.009 eV (0.5%), and more held layers by 0.07 eV (4.1%), where the percentages are of those energies' mean size.", "method": "Plane-wave PAW DFT in our DFT code. rev-vdW-DF2 made the structures and vibrations, from starts that learned potentials proposed, and r²SCAN+rVV10, optB88-vdW and RPBE are single points on those structures. optB88-vdW is close kin to rev-vdW-DF2, so their agreement shows little. RPBE has no dispersion, so it binds large fragments too weakly, to the slab and to each other. A star marks what is adsorbed. Energies are electronic, with no zero-point energy unless they say so. PET-MAD ran with D3 dispersion. The slab is Hf24Si24, with its lowest 20 atoms held, in a cell of 1.07 nm² by 22.5 Å, with a dipole correction. Its k-mesh is 2×2 shifted for structures and 3×3 for energies, which are extrapolated from a Gaussian smearing of 0.2 eV. Each energy had a search for lower electronic states. rev-vdW-DF2's also tested for a magnet, and the other methods have spin only where it found one. Each layer is the lowest that was found with every copy whole and touching the slab, and with no atom of the slab over about 1.8 Å from its site. It has to repeat with the cell, so an order that doesn't fit is missed. Copies may not come within bonding distance, of about 1.25 single bonds, except by metal, Si or B atoms, or as bare P. Nothing here tests a layer against breaking up, or against a compound of the film.", "known_errors": ["Against 9 binding energies of H, O and small molecules on Ru, Rh and Ir, derived from measurements, the mean absolute error was 0.33 eV (29% of the mean size) in rev-vdW-DF2, 0.49 (43%) in r²SCAN+rVV10, 0.33 (29%) in optB88-vdW and 0.29 (25%) in RPBE. In rev-vdW-DF2, all of them were too strong. RPBE's error is mostly that of NH₃ and two alkanes, which it binds too weakly or not at all. In rev-vdW-DF2, 7 differences between them of over 0.2 eV (0.61 on average) were 25% off, and 100% had the right sign. So rev-vdW-DF2 missed our pass mark (0.2 eV and 25%, with differences under 50% off and 85% right in sign). Trends between faces are barely tested. No measured case had a halogen, a precursor or a large ligand, or was on Mo or a compound.", "Against the 7 densest layers seen in vacuum on Ru and Rh, the mean absolute error was 0.10 of a layer (17% of the mean size) in rev-vdW-DF2, 0.14 (23%) in r²SCAN+rVV10, 0.10 (17%) in optB88-vdW and 0.08 (14%) in RPBE. Ours end where one more molecule binds by under 30 kT, partly at assumed temperatures, and Cl's and Br's were 56% and 31% too dense in rev-vdW-DF2, though slow sticking may limit the measured ones. Against 2 measured falls of binding with coverage on Ru, the mean absolute error was 0.18 eV (41% of the mean size) in rev-vdW-DF2, 0.15 (34%) in r²SCAN+rVV10, 0.18 (40%) in optB88-vdW and 0.07 (16%) in RPBE. So rev-vdW-DF2 met our pass mark (20% in the layers, and 0.2 eV and 50% in the falls). No measured case was of a large ligand, or on Mo or a compound.", "For 42 random fragments and faces, a search twice as long from another seed differed by 0.010 eV a copy on average over 216 counts (4% of their mean change with coverage), and 0.24 at worst, where no atom of the slab had moved by over 0.8 Å. Where one had, it was 0.037 eV a copy on average over 69 counts (11% of their mean change with coverage), and 0.23 at worst.", "In 54 random cases with no spin in the narrower cells, VASP's r²SCAN+rVV10 gave the changes in a copy's mean energy with coverage within 0.011 eV of this program's on average (2.4% of their mean size), and 0.05 eV at worst."], "search": "At each count the learned potential PET-MAD began 64 to 112 relaxations, of ordered and random arrangements and of changes to the lowest. Another learned potential also ranked the lowest, with short anneals. DFT relaxed up to 5 of each count, and a lower one may exist.", "reaction": "SiH4(g) → SiH* + 1.5 H2(g)", "how_to_read": "A further copy's energy is the mean for those added since the row before. Structures have z from the clean slab's highest atom. Distances between copies leave out H. Only the last listed copy vibrates, with everything else still, and it needn't be a typical one.", "clean_face_in_rev-vdW-DF2": {"sides_Å": [[11.48, 0.0], [-4.77, 9.32]], "repeats_of_its_smallest_cell": 2, "work_function_eV": 4.4, "highest_atoms_Å": "Si 4.94 3.32 -0.71; Si 2.56 7.98 -0.71; Si -0.15 2.08 -0.71; Si -2.54 6.73 -0.71; Hf 2.24 3.33 -0.88; Hf -0.15 7.99 -0.88; Hf 7.37 4.53 -0.87; Hf 4.98 9.19 -0.87; Hf 4.35 5.90 -0.44; Hf 6.74 1.24 -0.44; Hf -0.80 4.75 -0.43; Hf 1.59 0.09 -0.43; Si 1.60 5.85 -0.01; Si 3.99 1.19 -0.01; Si 6.65 7.20 0.00; Si 9.04 2.55 0.00"}, "layers": [{"copies": 1, "per_nm²": 0.9, "each_further_copy_eV": {"rev-vdW-DF2": -0.22, "r²SCAN+rVV10": -0.1, "optB88-vdW": -0.14, "RPBE": 0.16, "range": "0.38 eV, 245% of their mean size (0.12 eV without RPBE)", "signs": "differ, but only by RPBE's"}, "in_rev-vdW-DF2": {"copies_by_their_bonds": {"H to 1 Hf; Si to 2 Hf and 1 Si": 1}, "bonds_to_the_slab_Å": {"H–Hf": "2.06", "Si–Hf": "2.73 to 2.83", "Si–Si": "2.41"}, "mean_bader_charge_e": -0.43, "work_function_eV": 4.6, "largest_move_of_a_slab_atom_Å": 0.16, "the_last_copy's_wavenumbers_cm-1": "145 189 257 485 1007 1624", "structure_Å": "Si 0.06 6.68 1.53; H -0.80 5.34 1.61"}}, {"copies": 4, "per_nm²": 3.7, "each_further_copy_eV": {"rev-vdW-DF2": -0.56, "r²SCAN+rVV10": -0.55, "optB88-vdW": -0.43, "RPBE": -0.26, "range": "0.30 eV, 67% of their mean size (0.13 eV without RPBE)", "signs": "agree"}, "mean_of_all_copies_eV": {"rev-vdW-DF2": -0.47, "r²SCAN+rVV10": -0.44, "optB88-vdW": -0.35, "RPBE": -0.15}, "in_rev-vdW-DF2": {"copies_by_their_bonds": {"Si to 2 Hf and 1 Si": 2, "Si to 2 Hf": 1, "Si to 1 Hf and 1 Si": 1}, "bonds_to_the_slab_Å": {"Si–Hf": "2.69 to 2.95", "Si–Si": "2.41 to 2.57"}, "to_the_nearest_other_copy_Å": "2.39 to 2.48", "contacts_of_bonding_length_between_copies": {"Si–Si": 4}, "mean_bader_charge_e": -0.23, "work_function_eV": 4.38, "largest_move_of_a_slab_atom_Å": 0.3, "the_last_copy_is_bonded": "Si to 1 Hf and 1 Si", "the_last_copy's_wavenumbers_cm-1": "257 270 274 540 564 2084", "structure_Å": "Si 6.53 10.00 1.60; H 6.48 9.29 2.93; Si 1.03 4.12 1.54; H 1.46 4.72 2.85; Si 2.04 1.86 1.51; H 2.70 1.80 2.86; Si -1.03 2.90 1.85; H -1.73 3.23 3.13"}}, {"copies": 6, "per_nm²": 5.6, "each_further_copy_eV": {"rev-vdW-DF2": -0.35, "r²SCAN+rVV10": -0.29, "optB88-vdW": -0.25, "RPBE": 0.06, "range": "0.41 eV, 173% of their mean size (0.10 eV without RPBE)", "signs": "differ, but only by RPBE's"}, "mean_of_all_copies_eV": {"rev-vdW-DF2": -0.43, "r²SCAN+rVV10": -0.39, "optB88-vdW": -0.32, "RPBE": -0.08}, "in_rev-vdW-DF2": {"copies_by_their_bonds": {"Si to 2 Hf and 1 Si": 5, "Si to 2 Hf": 1}, "bonds_to_the_slab_Å": {"Si–Hf": "2.64 to 2.95", "Si–Si": "2.42 to 2.83"}, "to_the_nearest_other_copy_Å": "2.37 to 2.50", "contacts_of_bonding_length_between_copies": {"Si–Si": 5}, "mean_bader_charge_e": -0.29, "work_function_eV": 4.79, "largest_move_of_a_slab_atom_Å": 0.26, "the_last_copy_is_bonded": "Si to 2 Hf and 1 Si", "the_last_copy's_wavenumbers_cm-1": "142 251 261 430 653 2023", "structure_Å": "Si 0.76 4.15 1.61; H 1.43 4.79 2.80; Si 11.26 0.29 1.53; H 11.30 -0.48 2.82; Si 8.82 0.88 1.52; H 8.86 1.06 3.01; Si 1.59 1.93 1.62; H 2.41 1.67 2.85; Si 6.10 5.43 1.59; H 6.87 6.07 2.72; Si 7.09 3.18 1.56; H 7.90 3.29 2.84"}}, {"copies": 8, "per_nm²": 7.5, "each_further_copy_eV": {"rev-vdW-DF2": -0.53, "r²SCAN+rVV10": -0.5, "optB88-vdW": -0.39, "RPBE": -0.15, "range": "0.38 eV, 97% of their mean size (0.14 eV without RPBE)", "signs": "agree"}, "mean_of_all_copies_eV": {"rev-vdW-DF2": -0.46, "r²SCAN+rVV10": -0.42, "optB88-vdW": -0.34, "RPBE": -0.1}, "in_rev-vdW-DF2": {"copies_by_their_bonds": {"Si to 2 Hf and 1 Si": 5, "Si to 2 Hf": 2, "Si to 1 Hf and 1 Si": 1}, "bonds_to_the_slab_Å": {"Si–Hf": "2.60 to 2.99", "Si–Si": "2.38 to 2.84"}, "to_the_nearest_other_copy_Å": "2.33 to 2.52", "contacts_of_bonding_length_between_copies": {"Si–Si": 8}, "mean_bader_charge_e": -0.25, "work_function_eV": 4.56, "largest_move_of_a_slab_atom_Å": 0.28, "the_last_copy_is_bonded": "Si to 2 Hf", "the_last_copy's_wavenumbers_cm-1": "196 249 277 561 588 2081", "structure_Å": "Si 0.46 3.96 1.70; H 1.03 4.61 2.94; Si 7.15 3.19 1.57; H 7.85 3.24 2.89; Si 11.15 0.08 1.53; H 11.14 -0.68 2.83; Si 8.73 0.79 1.50; H 8.90 1.04 2.97; Si 1.36 1.81 1.70; H 2.21 1.57 2.92; Si 6.03 5.38 1.51; H 6.38 5.89 2.87; Si 5.01 2.17 1.90; H 4.98 1.42 3.20; Si 3.77 4.21 1.66; H 3.35 4.66 3.02"}}, {"copies": 10, "per_nm²": 9.4, "each_further_copy_eV": {"rev-vdW-DF2": -0.37, "r²SCAN+rVV10": -0.26, "optB88-vdW": -0.24, "RPBE": 0.07, "range": "0.44 eV, 187% of their mean size (0.13 eV without RPBE)", "signs": "differ, but only by RPBE's"}, "mean_of_all_copies_eV": {"rev-vdW-DF2": -0.44, "r²SCAN+rVV10": -0.39, "optB88-vdW": -0.32, "RPBE": -0.06}, "in_rev-vdW-DF2": {"copies_by_their_bonds": {"Si to 2 Hf and 1 Si": 5, "Si to 2 Hf": 3, "Si to 1 Hf and 1 Si": 2}, "bonds_to_the_slab_Å": {"Si–Hf": "2.63 to 3.02", "Si–Si": "2.40 to 2.64"}, "to_the_nearest_other_copy_Å": "2.36 to 2.87", "contacts_of_bonding_length_between_copies": {"Si–Si": 9}, "mean_bader_charge_e": -0.24, "work_function_eV": 4.63, "largest_move_of_a_slab_atom_Å": 0.34, "the_last_copy_is_bonded": "Si to 2 Hf and 1 Si", "the_last_copy's_wavenumbers_cm-1": "129 181 287 376 482 2042", "structure_Å": "Si 5.97 5.24 1.56; H 6.50 5.89 2.81; Si -1.02 2.76 1.96; H -1.58 3.18 3.27; Si 0.99 3.96 1.60; H 1.39 4.54 2.92; Si 6.87 3.02 1.59; H 7.64 3.06 2.89; Si 11.21 0.50 1.60; H 11.31 -0.23 2.92; Si 1.12 8.50 1.53; H 0.69 8.86 2.93; Si 2.08 1.77 1.52; H 2.69 1.70 2.89; Si 8.33 -0.13 1.55; H 8.49 0.39 2.96; Si 3.04 6.84 1.83; H 2.86 6.28 3.22; Si 10.22 6.91 1.26; H 9.33 7.31 2.40"}}, {"copies": 12, "per_nm²": 11.2, "each_further_copy_eV": {"rev-vdW-DF2": -0.18, "r²SCAN+rVV10": -0.12, "optB88-vdW": 0.05, "RPBE": 0.18, "range": "0.36 eV, 272% of their mean size (0.23 eV without RPBE)", "signs": "differ"}, "mean_of_all_copies_eV": {"rev-vdW-DF2": -0.4, "r²SCAN+rVV10": -0.34, "optB88-vdW": -0.26, "RPBE": -0.02}, "in_rev-vdW-DF2": {"copies_by_their_bonds": {"Si to 2 Hf": 8, "Si to 1 Hf and 1 Si": 4}, "bonds_to_the_slab_Å": {"Si–Hf": "2.71 to 2.78", "Si–Si": "2.47 to 2.48"}, "to_the_nearest_other_copy_Å": "2.44 to 2.49", "contacts_of_bonding_length_between_copies": {"Si–Si": 16}, "mean_bader_charge_e": -0.24, "work_function_eV": 4.68, "largest_move_of_a_slab_atom_Å": 0.32, "the_last_copy_is_bonded": "Si to 2 Hf", "the_last_copy's_wavenumbers_cm-1": "224 261 285 578 641 2070", "structure_Å": "Si 5.93 4.52 1.50; H 6.05 5.07 2.90; Si 5.33 2.18 1.86; H 5.06 1.74 3.27; Si -0.86 3.05 1.85; H -1.39 3.08 3.26; Si 8.32 -0.14 1.50; H 8.43 0.42 2.90; Si 1.14 8.52 1.51; H 0.74 8.85 2.92; Si 10.94 0.60 1.51; H 10.97 0.09 2.92; Si 3.53 3.87 1.51; H 3.12 4.19 2.92; Si -0.99 6.83 1.50; H -0.48 6.60 2.91; Si 1.39 2.18 1.50; H 1.90 1.95 2.91; Si 2.95 6.84 1.86; H 2.68 6.39 3.27; Si -3.24 7.71 1.85; H -3.77 7.74 3.26; Si 8.56 5.26 1.51; H 8.58 4.75 2.92"}}, {"copies": 14, "per_nm²": 13.1, "each_further_copy_eV": {"rev-vdW-DF2": 0.08, "r²SCAN+rVV10": 0.08, "optB88-vdW": 0.27, "RPBE": 0.62, "range": "0.54 eV, 206% of their mean size (0.19 eV without RPBE)", "signs": "agree"}, "mean_of_all_copies_eV": {"rev-vdW-DF2": -0.33, "r²SCAN+rVV10": -0.28, "optB88-vdW": -0.18, "RPBE": 0.07}, "in_rev-vdW-DF2": {"copies_by_their_bonds": {"Si to 2 Hf and 1 Si": 10, "Si to 1 Hf and 1 Si": 3, "Si to 2 Hf": 1}, "bonds_to_the_slab_Å": {"Si–Hf": "2.60 to 3.14", "Si–Si": "2.36 to 2.92"}, "to_the_nearest_other_copy_Å": "2.33 to 2.47", "contacts_of_bonding_length_between_copies": {"Si–Si": 18}, "mean_bader_charge_e": -0.22, "work_function_eV": 4.42, "largest_move_of_a_slab_atom_Å": 0.34, "the_last_copy_is_bonded": "Si to 2 Hf and 1 Si", "the_last_copy's_wavenumbers_cm-1": "218 230 305 541 642 2030", "structure_Å": "Si 7.08 3.11 1.61; H 7.75 3.05 2.95; Si -1.00 2.54 1.99; H -1.50 2.93 3.34; Si 6.09 5.37 1.52; H 6.26 5.88 2.92; Si -0.36 6.54 1.54; H 0.01 6.44 2.99; Si 0.90 3.89 1.63; H 1.24 4.47 2.96; Si -2.23 8.04 1.58; H -1.93 8.56 2.97; Si 5.00 2.07 1.91; H 4.88 1.51 3.29; Si 11.06 0.26 1.53; H 11.19 -0.55 2.80; Si 1.28 8.57 1.49; H 0.88 8.80 2.92; Si 3.87 4.08 1.60; H 3.47 4.40 3.02; Si 1.67 1.66 1.58; H 2.24 1.51 2.97; Si 8.42 -0.11 1.51; H 8.50 0.46 2.91; Si 3.08 6.92 1.84; H 2.81 6.48 3.25; Si 8.82 5.65 1.55; H 8.81 5.08 2.95"}}, {"copies": 15, "per_nm²": 14.0, "each_further_copy_eV": {"rev-vdW-DF2": 0.69, "r²SCAN+rVV10": 0.66, "optB88-vdW": 0.95, "RPBE": 1.15, "range": "0.49 eV, 57% of their mean size (0.29 eV without RPBE)", "signs": "agree"}, "mean_of_all_copies_eV": {"rev-vdW-DF2": -0.26, "r²SCAN+rVV10": -0.22, "optB88-vdW": -0.1, "RPBE": 0.14}, "in_rev-vdW-DF2": {"copies_by_their_bonds": {"Si to 2 Hf and 1 Si": 7, "Si to 1 Hf and 1 Si": 4, "Si to 2 Hf": 3, "Si to 2 Hf and 2 Si": 1}, "bonds_to_the_slab_Å": {"Si–Hf": "2.61 to 2.99", "Si–Si": "2.35 to 2.92"}, "to_the_nearest_other_copy_Å": "2.32 to 2.42", "contacts_of_bonding_length_between_copies": {"Si–Si": 23}, "mean_bader_charge_e": -0.22, "work_function_eV": 4.33, "largest_move_of_a_slab_atom_Å": 0.36, "the_last_copy_is_bonded": "Si to 2 Hf and 1 Si", "the_last_copy's_wavenumbers_cm-1": "218 319 347 592 663 2060", "structure_Å": "Si 7.12 3.05 1.57; H 7.71 2.91 2.93; Si -1.03 2.71 1.92; H -1.48 2.96 3.33; Si 5.89 5.14 1.53; H 6.08 5.66 2.93; Si -3.46 7.47 1.88; H -3.83 7.68 3.32; Si -0.66 6.50 1.59; H -0.14 6.44 3.00; Si 0.90 4.04 1.63; H 1.21 4.57 2.99; Si -1.50 8.70 1.57; H -1.15 9.23 2.91; Si 5.03 2.07 1.87; H 5.03 1.55 3.27; Si 10.91 0.42 1.48; H 10.90 -0.23 2.84; Si 1.33 8.52 1.43; H 1.00 8.67 2.89; Si 3.75 3.99 1.56; H 3.38 4.33 2.98; Si 1.48 1.76 1.65; H 1.99 1.61 3.07; Si 8.36 -0.07 1.48; H 8.41 0.51 2.88; Si 3.20 6.93 1.82; H 2.89 6.49 3.22; Si 8.74 5.30 1.52; H 8.79 4.79 2.93"}}, {"copies": 16, "per_nm²": 15.0, "each_further_copy_eV": {"rev-vdW-DF2": 0.94, "r²SCAN+rVV10": 0.97, "optB88-vdW": 1.23, "RPBE": 1.46, "range": "0.52 eV, 45% of their mean size (0.29 eV without RPBE)", "signs": "agree"}, "mean_of_all_copies_eV": {"rev-vdW-DF2": -0.19, "r²SCAN+rVV10": -0.15, "optB88-vdW": -0.02, "RPBE": 0.22}, "in_rev-vdW-DF2": {"copies_by_their_bonds": {"Si to 2 Hf and 1 Si": 12, "Si to 1 Hf and 1 Si": 4}, "bonds_to_the_slab_Å": {"Si–Hf": "2.62 to 2.90", "Si–Si": "2.38 to 2.92"}, "to_the_nearest_other_copy_Å": "2.32 to 2.36", "contacts_of_bonding_length_between_copies": {"Si–Si": 30}, "mean_bader_charge_e": -0.22, "work_function_eV": 4.2, "largest_move_of_a_slab_atom_Å": 0.32, "the_last_copy_is_bonded": "Si to 2 Hf and 1 Si", "the_last_copy's_wavenumbers_cm-1": "216 314 343 588 677 2053", "structure_Å": "Si 7.18 3.01 1.57; H 7.77 2.95 2.94; Si -1.06 2.83 1.87; H -1.45 3.06 3.30; Si 5.86 4.96 1.56; H 6.10 5.44 2.96; Si -3.45 7.49 1.87; H -3.84 7.72 3.30; Si -0.65 6.51 1.54; H -0.13 6.44 2.95; Si 0.89 4.05 1.56; H 1.18 4.55 2.94; Si -1.49 8.71 1.56; H -1.21 9.20 2.94; Si 5.03 2.17 1.87; H 4.97 1.71 3.29; Si 11.13 0.64 1.53; H 11.19 0.20 2.96; Si 1.27 8.67 1.50; H 0.92 8.98 2.93; Si 3.66 4.01 1.50; H 3.31 4.33 2.93; Si 1.74 1.85 1.54; H 2.26 1.78 2.95; Si 2.64 6.83 1.87; H 2.58 6.37 3.29; Si 8.24 0.31 1.56; H 8.49 0.79 2.96; Si 4.79 7.67 1.58; H 5.38 7.61 2.94; Si 8.74 5.30 1.53; H 8.80 4.86 2.96"}}], "denser_layers": "With 17 copies PET-MAD's relaxations left no such layer: a copy broke up (21 starts); a copy rose out of contact with the slab (11 starts). DFT didn't try that count. So the last row is where the search ended, and a real layer may saturate before or after it.", "unevenness": "In rev-vdW-DF2 these counts lie above patches of a thinner and a denser layer: 6 (0.18 eV a cell). Either the copies gather into islands, or the cell or the search missed a lower arrangement.", "whether_the_methods_agree_on_further_copies": {"margin_eV": 0.05, "on_each_member's_sign": {"agree": 5, "disagree": 4}, "on_each_pair's_order": {"agree": 33, "disagree": 0, "too_close_to_tell": 3}}, "run_times": ["a search for a fragment's layers with the learned potential PET-MAD (84 atoms): 4,440 s on 16 vCPUs (Intel Xeon).", "anneals by molecular dynamics, and relaxations with a learned potential, and not DFT, 9 runs (50 to 80 atoms): 88 to 127 s each on one shared H100.", "relaxations with a learned potential, and not DFT, 9 runs (50 to 80 atoms): 1 to 2 s each on one shared H100.", "rev-vdW-DF2 relaxation of a slab in our DFT code, 36 runs (48 to 80 atoms): 28 to 294 s each on 16 vCPUs (AMD EPYC, Intel Xeon).", "rev-vdW-DF2 single point on a slab in our DFT code, with a search for lower electronic states, 11 runs (48 to 80 atoms): 25 to 776 s each on 16 vCPUs (AMD EPYC, Intel Xeon).", "r²SCAN+rVV10 single point on a slab in our DFT code, with a search for lower electronic states, 10 runs (48 to 80 atoms): 90 to 216 s each on 16 vCPUs (AMD EPYC, Intel Xeon).", "optB88-vdW single point on a slab in our DFT code, with a search for lower electronic states, 10 runs (48 to 80 atoms): 35 to 89 s each on 16 vCPUs (AMD EPYC, Intel Xeon).", "RPBE single point on a slab in our DFT code, with a search for lower electronic states, 10 runs (48 to 80 atoms): 23 to 65 s each on 16 vCPUs (AMD EPYC, Intel Xeon).", "rev-vdW-DF2 force constants of an adsorbate by finite differences in our DFT code, 9 runs (50 to 80 atoms): 105 to 379 s each on 16 vCPUs (AMD EPYC, Intel Xeon)."]}